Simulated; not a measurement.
{"formula": "MoFeNiIr", "space_group": "I-4m2", "property": "magnetocrystalline anisotropy and orbital moments", "method": {"name": "r²SCAN with spin–orbit coupling, in the projected form, by second variation, summed by tetrahedra", "program": "dft", "known_error": "On 20 ferromagnetic metals in our tests, given their measured structures and orders, it had the measured easy direction for 16 and the anisotropy constant within a factor of two for 10, but another order can reverse its sign. r²SCAN has no unique form for spins that can tilt. On 60 random magnets with small cells, in the DFT code but with smearing, older PAW data and coarser k-meshes, the spin–orbit part in its multicollinear form, which we trust less, differed from the projected form's by a median of 21%, and had the other sign for 6. In the projected form, second variation came within 10% of self-consistent runs for 56 of the 58 of those that had both."}, "notes": ["The anisotropy is for 0 K, and includes the dipolar energy. We haven't tested the orbital moments against measurements.", "The remaining notes are on the crystal's structure and ground state.", "r²SCAN puts the magnetic metals Cr, Fe and Co too low in energy beside many of their compounds, so one that has been made can seem unstable, most of all where that element is among its competing phases.", "r²SCAN can give a metal moments that are too large, or that the real one lacks, and can choose the wrong order."], "caution": "Some of these results are doubtful; see the notes after them.", "structure": {"cell": {"a": 3.722, "c": 7.52}, "sites": [["Mo", "2a", 0, 0, 0], ["Fe", "2b", 0, 0, 0.5], ["Ni", "2c", 0, 0.5, 0.25], ["Ir", "2d", 0, 0.5, 0.75]], "relaxed_in": "r²SCAN", "starting_structure": "a calculated one from the Alexandria database"}, "values": {"anisotropy_constant_MJ_per_m3": -0.031, "anisotropy_energy_meV_per_magnetic_atom": -0.01, "easy_plane_at_right_angles_to": "c", "direction_is_clear_of_the_k_point_error": false, "spin_magnetisation_T": 0.61, "orbital_moments_μB": {"spins along c": {"Mo": 0.014, "Fe": 0.062, "Ni": -0.007, "Ir": 0.027}, "spins along [110]": {"Mo": 0.008, "Fe": 0.073, "Ni": 0.007, "Ir": 0.016}}}, "ground_state": {"method": "r²SCAN", "program": "dft", "energy_above_hull_meV_per_atom": 87, "magnetic_order": "ferromagnetic"}, "notes_on_the_results": {"notes": ["Spin–orbit coupling is added to the collinear state by second variation. In r²SCAN the spin moments within atomic spheres are Mo −0.27, Fe 2.86, Ni 0.20, Ir 0.12 μB.", "The spins come out lying in the plane at right angles to c. Along c they cost 0.010 meV per magnetic atom more, so K = −0.031 MJ/m³, to within about 0.135 from the k-points and how they are summed. K is too near its error, so which direction is easier isn't settled.", "In meV per magnetic atom, the energy along [110] less that along c is made of −0.040 from spin–orbit coupling in second variation with smearing, +0.021 from removing the smearing and +0.009 from the dipolar fields between the atoms (without a sample's shape). Half the change in each element's spin–orbit energy is Mo +0.212, Fe +0.041, Ni −0.102, Ir −0.134. That splits what two elements cause together equally between them, and would add up to the first part if second order were exact. Here the shares add up to +0.016, which is far from it, so they are at best a rough guide to which element causes the anisotropy.", "Orbital moments are means over a site's atoms, projected on orthogonalised (Löwdin) atomic orbitals, in second variation, and positive where parallel to the atom's spin.", "The anisotropy field 2|K|/M would be 0.127 T, but no field, magnetic hardness or energy product is given as a value, since K's sign isn't settled.", "The elements' parts nearly cancel, so second variation may be far off a self-consistent result.", "The dipolar part is summed over the spin density of the run without spin–orbit coupling. It leaves out each atom's field on itself, taking an atom to be all the points that lie nearest to it.", "In its projected form, r²SCAN sees the spin density only along the direction that is being tested, so a tilt of the spins away from that direction has no exchange field.", "By the DFT code's own check, second variation's spin–orbit part may be off even in sign, through terms of higher order in the coupling or too coarse a k-mesh.", "The finest k-mesh has 23,328 points. The directions' energies are summed on it by tetrahedra, which have no smearing but converge more slowly with the k-mesh. The density, the spin and orbital moments and the elements' shares have a Gaussian smearing of 0.1 eV. The PAW data and the cutoff, of 627 eV, are the defaults of the DFT code."]}, "run_times": {"this_property": ["r²SCAN single point (4 atoms, 864 k-points, spin-polarised): 19 s on 4 vCPUs (Intel Xeon).", "NumPy and SciPy, dipolar sum over the spin density: 2 s on 4 vCPUs (Intel Xeon).", "r²SCAN single point with force-theorem magnetic anisotropy, continued from the converged state, 2 runs (4 atoms, 864 k-points, spin-polarised): 2.2 min (6,912-point k-mesh for the non-self-consistent bands) and 4.8 min (23,328-point k-mesh for the non-self-consistent bands) on 4 vCPUs (Intel Xeon).", "Together these used 30 vCPU-minutes."]}}